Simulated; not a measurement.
{"formula": "Ta5Nb2Co6", "space_group": "R-3m", "property": "Bader charges", "method": {"name": "r²SCAN, with Bader's analysis of the density", "program": "our DFT code", "known_error": "In our tests on over 100 crystals, our DFT code's and VASP's mean charges of an element differed by 0.01 e in the median, and by about 0.3 e at most, in perchlorates, where our DFT code's match a calculation with all the electrons."}, "notes": ["Sites are numbered by element in the order of the structure's list, and are given only where an element's atoms differ by 0.05 e or more.", "A Bader charge is not an oxidation state: in a salt it's usually smaller, and in an alloy it also counts how the atoms share the space.", "Our own script averages the atoms' charges, and gives any maximum of the density on a bond between two like atoms of a non-metal or metalloid to those atoms.", "The values leave out spin–orbit coupling.", "The remaining notes are on the crystal's structure and ground state.", "r²SCAN puts the magnetic metals Cr, Fe and Co too low in energy beside many of their compounds, so one that has been made can seem unstable, most of all where that element is among its competing phases.", "r²SCAN can give a metal moments that are too large, or that the real one lacks, and can choose the wrong order."], "caution": "Some of these results are doubtful; see the notes after them.", "values": {"mean_charges_e": null}, "structure": {"cell": {"a": 4.943, "c": 26.271}, "sites": [["Ta", "3a", 0, 0, 0], ["Ta", "6c", 0, 0, 0.1659], ["Ta", "6c", 0, 0, 0.4498], ["Nb", "6c", 0, 0, 0.3455], ["Co", "18h", 0.163, 0.837, 0.7458]], "relaxed_in": "r²SCAN", "starting_structure": "a calculated one from the Open Quantum Materials Database"}, "ground_state": {"method": "r²SCAN", "program": "our DFT code", "energy_above_hull_meV_per_atom": 40, "magnetic_order": "antiferromagnetic", "kind_of_order_is_decided_in_this_method": false}, "notes_on_the_results": {"notes": ["A run for this analysis departs from the ground state's: a moment differs by 2.01 μB. So one of the two isn't converged, or they are in different states. For that reason its figures, which follow, don't count as the crystal's values.", "Bader charges, in e, as each element's mean: Ta +0.65, Nb +0.70 and Co −0.78.", "Where an element's atoms differ, their charges by site are: Ta1 +0.42, Ta2 +0.74, Ta3 +0.69 and Co −0.81 to −0.76.", "The atoms' regions have mean volumes, in Å³, of: Ta 15.2, Nb 14.8 and Co 13.2.", "The remaining notes are on the crystal's structure and ground state.", "The magnetic order is undecided, since the lowest states are too close to rank with confidence.", "In its magnetic order, a distortion strains the crystal by up to 1.3% and shifts atoms by up to 0.01 Å, which is averaged out in the structure that is given."]}, "run_times": {"this_property": ["Our DFT code, r²SCAN single point with Bader charges (13 atoms, 500 k-points, spin-polarised): 6.8 min on 32 vCPUs (AMD EPYC)."]}}